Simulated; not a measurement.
{"formula": "Ti8CrSb2", "space_group": "Immm", "property": "Mössbauer parameters", "of": {"nucleus": "121Sb"}, "method": {"name": "r²SCAN", "program": "dft", "known_error": "In our tests its isomer shifts missed 16 measured ones by 0.5 mm/s on average, and its quadrupole couplings missed 83 measured ones of various elements, three of them Sb's, by 10% in the median."}, "notes": ["The parameters are for atoms at rest. Velocities are for the γ ray of 37.13 keV. The coupling is eQVzz, for the ground level's tabulated quadrupole moment Q of −543 mb (Stone, IAEA, INDC(NDS)-0833, 2021).", "The hyperfine field rests on the calculated magnetic order, leaves out its orbital and dipolar parts, and isn't given as a value. At Sb in Pd₂MnSb it was 15% too large (Phys. Rev. C 13, OSTI 7362589).", "The isomer shift is against InSb, from the density at the nucleus by a straight line that is fitted to the measured shifts of 16 sites. In our tests that line put InSb itself at +0.47 mm/s, and not at zero. How well it ranks similar crystals hasn't been tested.", "Spin–orbit coupling is left out, which can move the gradients at and beside Sb. In our tests it moved some heavy elements' by next to nothing, and Bi's in Bi₂Se₃ by over half.", "The gradients are those of the magnetic state, whose order, uneven filling of the orbitals or slight distortion can give a site a gradient or an asymmetry that the structure's symmetry forbids.", "The remaining notes are on the crystal's structure and ground state.", "r²SCAN puts the magnetic metals Cr, Fe and Co too low in energy beside many of their compounds, so one that has been made can seem unstable, most of all where that element is among its competing phases.", "r²SCAN can give a metal moments that are too large, or that the real one lacks, and can choose the wrong order."], "structure": {"cell": {"a": 4.695, "b": 6.166, "c": 13.2}, "sites": [["Ti", "4g", 0, 0.2526, 0], ["Ti", "4i", 0, 0, 0.1701], ["Ti", "8l", 0, 0.239, 0.3712], ["Cr", "2b", 0, 0.5, 0.5], ["Sb", "4j", 0.5, 0, 0.3131]], "relaxed_in": "r²SCAN", "starting_structure": "a calculated one from the Alexandria database"}, "values": {"sites": {"Sb": {"isomer_shift_mm_per_s": 2.8, "quadrupole_coupling_mm_per_s": -1.98, "Vzz_1e21_V_per_m2": 4.52, "asymmetry": 0.62, "Vzz_axis": "along b (towards a neighbouring Ti)", "contact_hyperfine_field_T": null}}}, "ground_state": {"method": "r²SCAN", "program": "dft", "energy_above_hull_meV_per_atom": 85, "magnetic_order": "antiferromagnetic"}, "notes_on_the_results": {"notes": ["At Sb the calculation gives a contact hyperfine field of size 2.4 T.", "By Löwdin's projections, Sb's valence shell holds 1.52 s and 3.95 p electrons, of which the p orbital along the axis of Vzz holds 1.30 electrons, and the two across it 1.33 each on average. These counts move charge from anions to cations, so they compare only between sites with like neighbours, and to about 0.03 electron. In our tests an imbalance of under 0.2 electron followed the gradient poorly. In a few test crystals an s electron was worth about −19 mm/s of shift, and a p electron +1."]}, "run_times": {"this_property": ["r²SCAN single point with electric field gradients, 2 runs (22 atoms, spin-polarised): 2.9 min (240 k-points) and 4.8 min (504 k-points) on 16 vCPUs (AMD EPYC).", "r²SCAN single point (22 atoms, 240 k-points, spin-polarised): 2.2 min on 16 vCPUs (AMD EPYC).", "Together these used 2.6 vCPU-hours."]}}